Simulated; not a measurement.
{"formula": "MgHgSe2", "space_group": "P-4m2", "property": "point defect", "of": {"defect": "Mg vacancy"}, "method": {"name": "r²SCAN+rVV10 supercell at one k-point, searched from several starting structures in PBEsol, corrected for its size, and set against HSE06's band edges", "program": "VASP 6.6.1, with our DFT code for the band edges and the permittivity, and pydefect 0.10.1 for the correction", "known_error": "This sort of defect wasn't checked systematically, but donors' levels deeper than 0.1 eV were 0.4 eV from measured ones on average, and anion vacancies' 0.6 eV, and localised holes were up to 0.8 eV too deep; formation energies were 0.5 eV off for Schottky and Frenkel pairs, nearly all in halides, and a like calculation of neutral oxygen vacancies was 0.8 eV off."}, "notes": ["Charges from +4 to −2 were calculated, in a supercell of 48 atoms whose images lie 11.3 Å apart. There, at one mean-value k-point, away from Γ, VASP relaxed 27 defect structures with PBEsol, and then, with r²SCAN+rVV10, the best at each charge that the defect held. A relaxation stops, often at its first step in the second functional, once it is predicted to gain under 4 meV more in the first or 8 meV in the second, and that gain is counted. One that runs out of steps may have up to 50 meV left. The size correction (after Kumagai and Oba) uses a static permittivity of 10.6 to 14.7 by axis.", "At a charge of 0 or above, the vacancy's holes can bond the anions around it in many ways. So further starting structures brought those anions together, or moved one towards the empty site. The most promising new structures, if any, were also relaxed in r²SCAN+rVV10, and count where it finds them clearly lower. A still lower one isn't ruled out.", "The remaining notes are on the crystal's structure and ground state.", "Without spin–orbit coupling, a narrow gap in r²SCAN+rVV10 of a compound of Sb, Te, Hg or Tl can be too wide as well as too narrow."], "caution": "Some of these results are doubtful; see the notes after them.", "values": {"host_band_gap_eV": 1.51, "stable_charges": [2, 0, -1, -2], "further_charges_may_be_stable": true, "transition_levels": [{"charges": "+2/0", "above_valence_band_eV": 0.46, "below_conduction_band_eV": 1.05}, {"charges": "0/-1", "above_valence_band_eV": 0.71, "below_conduction_band_eV": 0.8}, {"charges": "-1/-2", "above_valence_band_eV": 0.81, "below_conduction_band_eV": 0.7, "kind": "hole localised at the defect"}], "formation_energy_with_fermi_level_at_valence_band_top_eV": {"+4": 0.97, "+2": 0.82, "0": 1.74, "-1": 2.44, "-2": 3.25}, "formation_energy_with_fermi_level_in_mid_gap_eV": 1.69, "growth_for_these_energies": {"favours_the_defect": "most", "chemical_potentials_from_elements_at_0_K_eV": {"Mg": -2.88}, "in_equilibrium_with": ["the phases into which the crystal would decompose, in its place", "solid MgSe from the Materials Project", "solid MgSe₂ from the Materials Project"]}, "opposite_growth": {"chemical_potentials_from_elements_at_0_K_eV": {"Mg": -2.44}, "in_equilibrium_with": ["the phases into which the crystal would decompose, in its place", "elemental Hg", "solid HgSe from the Materials Project", "solid MgSe from the Materials Project"], "adds_to_formation_energy_eV": 0.44}, "unpaired_electrons": {"+2": 0, "0": 0, "-1": 1, "-2": 0}, "capture_of_a_carrier": {"charge_before": -1, "captures": "electron", "zero_phonon_line_eV": 0.7, "relaxation_energy_eV": 0.51, "mean_phonon_energy_meV": 16, "huang_rhys_factor": 31.1, "classical_barrier_to_nonradiative_capture_eV": 0.02, "emission_peak_if_radiative_eV": null, "emission_width_at_300_K_eV": null}}, "structure": {"cell": {"a": 4.298, "c": 5.941}, "sites": [["Mg", "1a", 0, 0, 0], ["Hg", "1c", 0.5, 0.5, 0.5], ["Se", "2g", 0, 0.5, 0.2355]], "relaxed_in": "r²SCAN+rVV10", "starting_structure": "a guess, made by putting other elements into a structure that a learned potential had relaxed, and scaling its cell"}, "ground_state": {"method": "r²SCAN+rVV10", "program": "our DFT code", "energy_above_hull_meV_per_atom": 37, "magnetic_order": "none"}, "notes_on_the_results": {"notes": ["Aligned by the mean electrostatic potential, HSE06's valence-band top lies 0.28 eV below r²SCAN+rVV10's, and its conduction-band bottom 0.21 eV above r²SCAN+rVV10's, whose gap is 1.02 eV with the supercell's settings. These values leave out spin–orbit coupling, which narrows the ground state's gap by 0.10 eV. Unless it is said below, a deep level stays put while those edges move, so its depth changes by that edge's shift.", "The level (+2/0) takes more than one electron at once, and there the charge +1 lies at most 0.46 eV higher (which is what a free hole adds to the charge of 0), so the size of any negative U isn't known. At the level (−1/−2) the hole is localised on a single Se (one with 2 Hg and 1 Mg neighbours). Its energy is taken from the orbital that it empties, in the distorted cell with that orbital filled, since r²SCAN would spread it out, and moves with the valence-band top from r²SCAN to HSE06.", "At a charge of −2, its 4 nearest Se (at first 2.56 Å away) move about 0.25 Å inwards. At a charge of 0, its 4 nearest Se (at first 2.56 Å away) move by 0.3 to 0.6 Å inwards, and two Se have formed a bond of 2.40 Å. At a charge of +2, its 4 nearest Se (at first 2.56 Å away) move about 0.6 Å inwards, and 4 atoms have between them formed 2 Se–Se bonds of 2.41 Å. At a charge of −1 the defect has the localised hole. 61% of its orbital is on one Se, with 7% on another Se nearby. The first Se's bond to Mg, of 2.54 Å, lengthens by 0.06 Å, and its 2 bonds to Hg, of 2.59 Å, lengthen by 0.10 Å. The Se moves 0.48 Å relative to those neighbours.", "At a charge of +4 it or the atoms near it can rearrange, but the best such structure that was found misses being stable by 0.15 eV where it comes nearest: one Se atom nearby moves 2.3 Å, into the empty site, and then has 2 Se at 2.32 to 2.38 Å, while one other Se atom moves 1.8 Å towards the site, and 4 atoms have between them formed 3 Se–Se bonds of 2.32 to 2.41 Å.", "These energies put the crystal 37 meV per atom above its competing phases of other formulas, so it is taken as level with them, which narrows the chemical potentials' range or fixes them.", "At a charge of −1 the defect can capture an electron from the conduction-band bottom, which frees 0.70 eV. The atoms then move, by 8.3 amu^½ Å in mass-weighted distance, and give 0.51 eV to phonons, so the emission peaks at 0.20 eV. Of that relaxation, 0.13 eV is the correction for the cell's size, mostly for the ions' polarisation beyond it. The motion and its forces are only those within the cell. By the forces that set off that motion, the phonons' mean energy is 16 meV, and so the Huang–Rhys factor is 31. That makes the band 0.21 eV wide at half its height in the cold, and 0.39 eV at 300 K. The two states' parabolas cross 0.02 eV up, which is the classical barrier to capture without light. Any error in HSE06's gap passes into these energies. Stiff modes rule the phonons' mean energy, so the Huang–Rhys factor is a lower bound. By these energies so much of what the capture frees goes to phonons that it would hardly give light, so its peak and width are only for information. In our tests in GaN, this method's emission peaks were 0.15 to 0.9 eV too low.", "The charge −1 is stable by only 0.05 eV, which is within this method's error, so it may not be stable at all. Only the nearest neighbours are listed, so longer bonds may be left out.", "Another form of this crystal is 2 meV per atom lower, so this one may be unstable to a distortion that this supercell can't hold."]}, "run_times": {"this_property": ["Our DFT code, r²SCAN single point, 2 runs (4 atoms): 6 s (96 k-points) and 11 s (360 k-points) on 4 vCPUs (AMD EPYC).", "Our DFT code, r²SCAN single point with band energies, 2 runs (4 atoms, 96 k-points): 6 s (bands at 3 k-points) and 12 s (bands at 78 k-points) on 4 vCPUs (AMD EPYC).", "Our DFT code, HSE06 single point with band energies (4 atoms, 245 k-points, bands at 3 k-points): 43 s on 16 vCPUs (AMD EPYC).", "Our DFT code, r²SCAN single point with band energies (4 atoms, 245 k-points, bands at 4 k-points): 6 s on 4 vCPUs (AMD EPYC).", "Our DFT code, r²SCAN DFPT Γ-point phonons, permittivity and Born charges with their ground state (4 atoms, 192 k-points, 800-point k-mesh for the density and further k-points of its own for the field's response): 79 s on 4 vCPUs (AMD EPYC).", "Our DFT code, r²SCAN DFPT Γ-point phonons with their ground state (4 atoms, 768 k-points): 23 s on 16 vCPUs (AMD EPYC).", "pydefect, finite-size charge corrections, 30 runs: 2 to 4 s each on 4 vCPUs (AMD EPYC), summing to 85 s.", "Its runs, timed or not, include those on the perfect crystal, and any on an element, but not those behind its hull of competing phases."]}}